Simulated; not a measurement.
{"formula": "AlSb", "space_group": "F-43m", "property": "a dopant's or impurity's charge states, levels and formation energy", "of": {"defect": "Bi on Al's site"}, "series": ["Guests on Al's site in AlSb (F-43m)", "Bi on Al's site in different crystals"], "results": {"r²SCAN+rVV10": {"method": {"name": "r²SCAN+rVV10 supercell at one k-point, searched from several starting structures in PBEsol, corrected for its size, and set against HSE06's band edges, with the energies of the states that are stable or nearly so from a larger supercell of 128 atoms at four k-points", "program": "VASP 6.6.1 for the supercells and the alignment of the band edges, and our DFT code for the host's permittivities, gap in HSE06 and competing phases, with our own scripts for the search, the relaxations and the size correction", "known_error": "As it's run here, against 16 measured levels of s and p elements on a site (12 in Si or Ge), this method was 0.09 eV off on average, or 7% of the gap (34% at worst), where guessing mid-gap is 31% off. That passed our mark. It gave no value for 2 more. The tests of the method as it's run here weren't blind: the calculation, and our rules for which values count, were refined after results on those cases had been seen, though nothing was fitted to them. Formation energies were checked only for 8 interstitial 3d metals in Si, and were 0.43 eV (16%) from measured ones on average, and mostly too low.", "formation_energies": "They are VASP's, all raised by 0.01 eV, which is our DFT code's difference from it on single points at a charge of 0, each with its own elements. That is because VASP's PAW files here are lighter."}, "values": {"host_band_gap_in_HSE06_eV": 1.76, "stable_charges": [2, 1, 0], "transition_levels": [{"charges": "+2/+1", "above_valence_band_eV": 0.21, "below_conduction_band_eV": 1.54}, {"charges": "+1/0", "above_valence_band_eV": 0.73, "below_conduction_band_eV": 1.03}], "formation_energy_with_fermi_level_at_valence_band_top_eV": {"+2": 0.41, "+1": 0.62, "0": 1.34, "-1": 3.29, "-2": 5.14}, "formation_energy_with_fermi_level_in_mid_gap_eV": 1.34, "growth_for_these_energies": {"favours_the_defect": "most", "chemical_potentials_from_elements_at_0_K_eV": {"Bi": -0.03, "Al": -0.48}, "in_equilibrium_with": ["solid BiSb from the Materials Project"]}, "unpaired_electrons": {"+2": 0, "+1": 1, "0": 0}}, "bader_charges": {"method": "Bader's partition of r²SCAN+rVV10's density in our DFT code, on VASP's structures and spins, in units of e. They are usually much smaller than formal charges.", "by_the_cell's_charge": {"+2": {"guest": 0.2, "atom_that_it_replaces": 1.84, "nearest_neighbours": [{"element": "Sb", "count": 4, "mean_charge": -1.21, "in_the_perfect_crystal": -1.84}]}, "+1": {"guest": 0.27, "atom_that_it_replaces": 1.84, "nearest_neighbours": [{"element": "Sb", "count": 4, "mean_charge": -1.36, "in_the_perfect_crystal": -1.84}]}, "0": {"guest": 0.34, "atom_that_it_replaces": 1.84, "nearest_neighbours": [{"element": "Sb", "count": 4, "mean_charge": -1.51, "in_the_perfect_crystal": -1.84}]}}}, "second_code": {"method": "Our DFT code repeated the stable states in r²SCAN+rVV10 as single points on VASP's structures and spins, with its own PAW files and its own energies of the elements. It then searched each for a lower electronic state, with the spin free and the atoms held. The structures, the band edges, any change in a larger supercell and any hydrogen-like estimate are taken from the first calculation, so those aren't checked.", "levels_above_valence_band": {"(+2/+1)": {"VASP_eV": 0.21, "dft_eV": 0.22, "difference_as_percent_of_the_gap": 0.4}, "(+1/0)": {"VASP_eV": 0.73, "dft_eV": 0.74, "difference_as_percent_of_the_gap": 0.6}}, "formation_energy_from_the_elements_in_mid_gap": {"VASP_eV": 1.78, "dft_eV": 1.79, "difference_as_percent": 0.4}, "search_by_charge": {"+2": "It found no state more than 0.05 eV lower.", "+1": "It found no state more than 0.05 eV lower.", "0": "It found no state more than 0.05 eV lower."}}, "g0w0": {"method": "Our DFT code ran G₀W₀ from r²SCAN, without spin–orbit coupling, on the host's own cell, with a k-mesh of 4×4×4, and on the defect's closed shells, with the supercell's 54 sites and one k-point. A closed shell's quasiparticle gives the level with the atoms held, and our own code corrects that for the cell's size, taking its charge as a point. VASP's energy of the relaxation that follows is added where an electron leaves, and subtracted where one arrives. A level that takes several electrons at once is the mean of its steps. These levels weren't converged in the cell's size or checked against measurements, and a d or f level can depend strongly on the functional from which G₀W₀ starts.", "host's_gap_eV": 1.95, "levels": {"(+2/+1)": {"r²SCAN+rVV10's_level_as_percent_of_HSE06's_gap": 12, "G₀W₀'s_level_above_its_valence_band_eV": 0.26, "as_percent_of_its_gap": 13, "steps": [{"from_charge": 2, "to_charge": 1, "G₀W₀'s_level_with_the_atoms_held_eV": 0.4, "r²SCAN+rVV10's_relaxation_energy_eV": 0.1, "change_in_a_larger_supercell_eV": -0.04}]}, "(+1/0)": {"r²SCAN+rVV10's_level_as_percent_of_HSE06's_gap": 41, "G₀W₀'s_level_above_its_valence_band_eV": 0.76, "as_percent_of_its_gap": 39, "steps": [{"from_charge": 0, "to_charge": 1, "G₀W₀'s_level_with_the_atoms_held_eV": 0.66, "r²SCAN+rVV10's_relaxation_energy_eV": 0.1}]}}}}, "HSE06": {"method": {"name": "HSE06 supercell at one k-point, with the atoms relaxed from where r²SCAN+rVV10 left them after a search in PBEsol, and corrected for its size, with r²SCAN+rVV10's changes of energy in a larger supercell of 128 atoms at four k-points", "program": "Our DFT code, after the semilocal runs in VASP 6.6.1, with our own scripts for the search, the relaxations and the size correction", "known_error": "As it's run here, against 18 measured levels of s and p elements on a site (13 in Si or Ge), this method was 0.08 eV off on average, or 9% of the gap (36% at worst), and mostly too high, where guessing mid-gap is 32% off. That passed our mark. The tests of the method as it's run here weren't blind: the calculation, and our rules for which values count, were refined after results on those cases had been seen, though nothing was fitted to them."}, "values": {"host_band_gap_eV": 1.76, "stable_charges": [2, 1, 0], "transition_levels": [{"charges": "+2/+1", "above_valence_band_eV": 0.19, "below_conduction_band_eV": 1.57}, {"charges": "+1/0", "above_valence_band_eV": 0.67, "below_conduction_band_eV": 1.08}], "capture_of_a_carrier": {"check_of_the_relaxation_energy": {"method": "r²SCAN+rVV10 in VASP, on its own structures, corrected for each cell's size", "in_the_first_supercell_at_one_k_point_eV": 0.14, "in_128_atoms_with_four_k_points_eV": 0.07, "note": "If the defect's level is nearly degenerate, those four can hide a real Jahn–Teller distortion, and that cell's value may itself be too low."}, "doubt": "In r²SCAN+rVV10 a larger supercell with four k-points makes the relaxation energy 50% lower. If the defect's level is nearly degenerate, those four can hide a real Jahn–Teller distortion, and that cell's value may itself be too low. Neither cell's value is known to be right. This capture's own is the first cell's, so it and the distance, Huang–Rhys factor, barrier and emission that go with it can't be trusted. The zero-phonon line doesn't depend on it.", "charge_before": 1, "captures": "electron", "zero_phonon_line_eV": 1.08, "relaxation_energy_eV": 0.13, "mean_phonon_energy_meV": 28, "huang_rhys_factor": null, "classical_barrier_to_nonradiative_capture_eV": null, "emission_peak_if_radiative_eV": null, "emission_width_at_300_K_eV": null}}}, "DD-RSH-CAM": {"method": {"name": "DD-RSH-CAM supercell at one k-point, with the atoms relaxed from where r²SCAN+rVV10 left them after a search in PBEsol, and corrected for its size, with r²SCAN+rVV10's changes of energy in a larger supercell of 128 atoms at four k-points", "program": "Our DFT code, after the semilocal runs in VASP 6.6.1, with our own scripts for the search, the relaxations and the size correction", "known_error": "As it's run here, against 16 measured levels of s and p elements on a site (13 in Si or Ge), this method was 0.10 eV off on average, or 10% of the gap (42% at worst), and mostly too high, where guessing mid-gap is 31% off. That passed our mark. It gave no value for 2 more. The tests of the method as it's run here weren't blind: the calculation, and our rules for which values count, were refined after results on those cases had been seen, though nothing was fitted to them."}, "values": {"host_band_gap_eV": 1.79, "stable_charges": [2, 1, 0], "transition_levels": [{"charges": "+2/+1", "above_valence_band_eV": 0.24, "below_conduction_band_eV": 1.55}, {"charges": "+1/0", "above_valence_band_eV": 0.72, "below_conduction_band_eV": 1.07}]}}}, "formation_energy_from_the_elements_in_mid_gap": {"about": "The guest comes from its element at 0 K, and any atom that it replaces returns to its own, so no compound limits their chemical potentials. The Fermi level is in the middle of HSE06's gap, and each method has its own lowest charge there. The elements have r²SCAN's structures and magnetic orders in each method, but for weak moments and moves worth under 0.05 eV, and any change that r²SCAN found in a larger supercell is added in each. Unless it's noted otherwise, the r²SCAN and rev-vdW-DF2 values are VASP's, shifted by our DFT code's difference from it on single points in r²SCAN. The HSE06 value comes from the same code and supercells as its levels, with no dispersion forces. The rev-vdW-DF2 value comes from single points in VASP on r²SCAN's structures and spins, at each charge within 0.5 eV of the lowest in r²SCAN. HSE06's and rev-vdW-DF2's formation energies haven't been checked against measurements.", "r²SCAN+rVV10": {"program": "VASP, shifted towards our DFT code", "charge": 0, "energy_eV": 1.79}, "HSE06": {"program": "our DFT code", "charge": 0, "energy_eV": 1.91, "by_charge_with_fermi_level_at_valence_band_top_eV": {"+2": 1.04, "+1": 1.23, "0": 1.91}}, "rev-vdW-DF2": {"program": "VASP, shifted towards our DFT code", "charge": 0, "energy_eV": 1.74}, "agreement": {"on_the_sign": "they agree", "spread_eV": 0.17, "spread_as_percent_of_the_mean_size": 9}}, "explaining_quantities": {"about": "These are for the first supercell, and the charges that came out stable, except those whose energy is only an estimate. Each functional relaxes from the last one's structure, and stops once it's predicted to gain under 8 meV more (16 in r²SCAN, after its first step), so distances may be a few hundredths of an Å off its own minimum, or still the last one's. One k-point can split bonds that should be equal, by as much as 6% for a soft centre in a narrow gap, and so a splitting of that size doesn't show a real distortion. A guest's move off its site may be false too. Orbitals are Kohn–Sham ones at the supercell's one k-point, which misses the band edges, and count from that functional's own valence-band top with no correction for the cell's charge, so they aren't transition levels. The nearest atoms needn't all be bonded.", "host_band_edges_on_r²SCAN+rVV10's_structure_with_the_mean_potentials_aligned": {"r²SCAN+rVV10": {"valence_band_top_eV": 0.0, "conduction_band_bottom_eV": 1.42}, "HSE06": {"valence_band_top_eV": -0.26, "conduction_band_bottom_eV": 1.49}}, "host_static_permittivity_in_r²SCAN_principal_values": [11.5, 11.5, 11.5], "r²SCAN+rVV10": {"moments_and_shares": "within VASP's atomic spheres", "nearest_atoms_of_the_replaced_atom_Å": {"Sb": [2.67, 2.67, 2.67, 2.67]}, "by_charge": {"+2": {"no_atom_moved_in_this_functional": true, "nearest_atoms_Å": {"Sb": [2.92, 2.92, 2.94, 2.94]}, "guest_off_its_site_Å": 0.13, "largest_move_of_a_host_atom_Å": 0.36, "the_cell's_moment_μB": 0, "highest_filled_orbital": {"eV": -0.19, "percent_on_the_guest": 2}, "lowest_empty_orbital": {"eV": 0.39, "percent_on_the_guest": 19}}, "+1": {"no_atom_moved_in_this_functional": true, "nearest_atoms_Å": {"Sb": [2.94, 2.94, 2.94, 2.94]}, "guest_off_its_site_Å": 0.06, "largest_move_of_a_host_atom_Å": 0.32, "the_cell's_moment_μB": 1, "moment_on_the_guest_μB": 0.0, "highest_filled_orbital": {"eV": 0.33, "percent_on_the_guest": 19}, "lowest_empty_orbital": {"eV": 0.66, "percent_on_the_guest": 20}}, "0": {"no_atom_moved_in_this_functional": true, "nearest_atoms_Å": {"Sb": [2.94, 2.95, 2.96, 2.96]}, "guest_off_its_site_Å": 0.13, "largest_move_of_a_host_atom_Å": 0.37, "the_cell's_moment_μB": 0, "highest_filled_orbital": {"eV": 0.54, "percent_on_the_guest": 20}, "lowest_empty_orbital": {"eV": 1.73, "percent_on_the_guest": 7}}}}, "HSE06": {"moments_and_shares": "Hirshfeld's and Voronoi's, in our DFT code", "nearest_atoms_of_the_replaced_atom_Å": {"Sb": [2.67, 2.67, 2.67, 2.67]}, "by_charge": {"+2": {"nearest_atoms_Å": {"Sb": [2.88, 2.88, 2.91, 2.91]}, "guest_off_its_site_Å": 0.11, "largest_move_of_a_host_atom_Å": 0.32, "the_cell's_moment_μB": 0, "highest_filled_orbital": {"eV": -0.24, "percent_on_the_guest": 1}, "lowest_empty_orbital": {"eV": 0.78, "percent_on_the_guest": 11}}, "+1": {"nearest_atoms_Å": {"Sb": [2.93, 2.93, 2.93, 2.93]}, "guest_off_its_site_Å": 0.04, "largest_move_of_a_host_atom_Å": 0.29, "the_cell's_moment_μB": 1, "moment_on_the_guest_μB": 0.06, "highest_filled_orbital": {"eV": 0.43, "percent_on_the_guest": 11}, "lowest_empty_orbital": {"eV": 0.98, "percent_on_the_guest": 11}}, "0": {"no_atom_moved_in_this_functional": true, "nearest_atoms_Å": {"Sb": [2.94, 2.95, 2.96, 2.96]}, "guest_off_its_site_Å": 0.13, "largest_move_of_a_host_atom_Å": 0.37, "the_cell's_moment_μB": 0, "highest_filled_orbital": {"eV": 0.62, "percent_on_the_guest": 11}, "lowest_empty_orbital": {"eV": 2.07, "percent_on_the_guest": 3}}}}, "DD-RSH-CAM": {"moments_and_shares": "Hirshfeld's and Voronoi's, in our DFT code", "nearest_atoms_of_the_replaced_atom_Å": {"Sb": [2.67, 2.67, 2.67, 2.67]}, "by_charge": {"+2": {"nearest_atoms_Å": {"Sb": [2.89, 2.89, 2.91, 2.91]}, "guest_off_its_site_Å": 0.12, "largest_move_of_a_host_atom_Å": 0.33, "the_cell's_moment_μB": 0, "highest_filled_orbital": {"eV": -0.23, "percent_on_the_guest": 1}, "lowest_empty_orbital": {"eV": 0.88, "percent_on_the_guest": 11}}, "+1": {"no_atom_moved_in_this_functional": true, "nearest_atoms_Å": {"Sb": [2.94, 2.94, 2.94, 2.94]}, "guest_off_its_site_Å": 0.06, "largest_move_of_a_host_atom_Å": 0.32, "the_cell's_moment_μB": 1, "moment_on_the_guest_μB": 0.07, "highest_filled_orbital": {"eV": 0.45, "percent_on_the_guest": 11}, "lowest_empty_orbital": {"eV": 1.09, "percent_on_the_guest": 11}}, "0": {"no_atom_moved_in_this_functional": true, "nearest_atoms_Å": {"Sb": [2.94, 2.95, 2.96, 2.96]}, "guest_off_its_site_Å": 0.13, "largest_move_of_a_host_atom_Å": 0.37, "the_cell's_moment_μB": 0, "highest_filled_orbital": {"eV": 0.62, "percent_on_the_guest": 11}, "lowest_empty_orbital": {"eV": 2.1, "percent_on_the_guest": 3}}}}}, "structure": {"host": {"relaxed_in": "r²SCAN+rVV10", "relaxed_by": "our DFT code", "cell": {"a": 6.158}, "sites": [["Al", "4a", 0, 0, 0], ["Sb", "4c", 0.25, 0.25, 0.25]], "starting_structure": "a measured one from the Crystallography Open Database"}, "defect_in_r²SCAN+rVV10": {"supercell_vectors_Å": [[9.237, 0.0, -9.237], [0.0, 9.237, -9.237], [9.237, 9.237, 0.0]], "the_16_nearest_atoms_from_the_guest_by_charge_Å": {"+2": [["Sb", -1.64, -1.78, 1.62], ["Sb", 1.61, -1.79, -1.65], ["Sb", 1.74, 1.6, 1.75], ["Sb", -1.76, 1.57, -1.76], ["Al", 3.13, 3.02, -0.05], ["Al", -0.06, 3.02, 3.14], ["Al", -3.15, 3.01, 0.02], ["Al", 0.03, 3.01, -3.15], ["Al", 3.09, -0.1, -3.12], ["Al", -3.12, -0.1, 3.09], ["Al", 3.14, -0.21, 3.14], ["Al", -3.16, -0.22, -3.16], ["Al", 3.09, -3.24, 0.05], ["Al", 0.06, -3.24, 3.09], ["Al", -3.12, -3.24, -0.09], ["Al", -0.1, -3.24, -3.12]], "+1": [["Sb", -1.68, -1.72, 1.68], ["Sb", 1.68, -1.72, -1.69], ["Sb", 1.72, 1.66, 1.72], ["Sb", -1.72, 1.66, -1.72], ["Al", -0.04, 3.07, 3.13], ["Al", 3.13, 3.07, -0.04], ["Al", 0.03, 3.06, -3.13], ["Al", -3.13, 3.07, 0.03], ["Al", 3.11, -0.03, -3.12], ["Al", 3.12, -0.12, 3.12], ["Al", -3.12, -0.03, 3.12], ["Al", -3.12, -0.12, -3.12], ["Al", 3.1, -3.17, 0.03], ["Al", -3.1, -3.17, -0.04], ["Al", 0.04, -3.17, 3.1], ["Al", -0.04, -3.17, -3.11]], "0": [["Sb", -1.63, 1.83, -1.63], ["Sb", 1.66, 1.78, 1.66], ["Sb", 1.83, -1.57, -1.73], ["Sb", -1.74, -1.57, 1.82], ["Al", 0.06, -2.99, -3.08], ["Al", -3.08, -2.99, 0.06], ["Al", -3.06, 0.11, -3.05], ["Al", 0.03, -2.99, 3.16], ["Al", 3.16, -2.99, 0.03], ["Al", 3.11, 0.09, 3.12], ["Al", 0.07, 3.22, -3.07], ["Al", -3.07, 3.23, 0.07], ["Al", 3.19, 0.15, -3.11], ["Al", -3.11, 0.15, 3.18], ["Al", -0.01, 3.21, 3.12], ["Al", 3.12, 3.21, 0.0]]}}}, "notes": {"on all the methods": ["Charges from +2 to −2 were calculated, in a supercell of 54 atoms whose images lie 13.1 Å apart. There, at one mean-value k-point, away from Γ, VASP relaxed 69 defect structures with PBEsol, and then, with r²SCAN+rVV10, the best at each charge that the defect held. A relaxation stops, often at its first step in the second functional, once it is predicted to gain under 4 meV more in the first or 8 meV in the second (16 after its first step), and that gain is counted. One that runs out of steps may have up to 50 meV left. The size correction (after Kumagai and Oba) uses a static permittivity of 11.5. Of the structures in PBEsol, 44 began from random distortions, at charges of +2, +1, 0, −1 and −2, and three of these came to no usable end. Where PBEsol left other forms near the best there, the lowest few were relaxed in r²SCAN+rVV10 too. Last, four in PBEsol began from the best structure of a nearby charge. That stage, with its finds carried to nearby charges, lowered the first supercell's own state by 0.11 eV at −2.", "Spin–orbit coupling is left out, and could move a level in the 6p shell of Bi by half an eV or more, though hardly one in its 6s shell. That near the valence-band top, and at so high a charge, (+2/+1) may not lie in the gap at all, given the error of the correction for the cell's size.", "Only the nearest neighbours are listed, so longer bonds may be left out.", "Every value leaves out spin–orbit coupling, which in r²SCAN+rVV10 narrows the host's gap by 0.21 eV (14%).", "The host was relaxed with its symmetry kept. On a coarser k-mesh that both codes took, VASP's gap with the supercell's PAW files differs from our DFT code's in HSE06 by +0.052 eV (+3.0%), and in DD-RSH-CAM by +0.204 eV (+11.4%). The conduction-band bottom is set by our DFT code's gap, so depths below it from VASP's cells would change by as much against VASP's own.", "DD-RSH-CAM's share of exact exchange comes from the electronic permittivity in r²SCAN, and wasn't made self-consistent. Fitted to the screening in the random-phase approximation on r²SCAN's bands, its inverse range is 1.14 Å⁻¹.", "The search can still miss a lower structure. In 91 settled defects of a random sample, twelve further random starting structures at each charge that they held lowered the least energy at some Fermi level by over 0.1 eV in 11, in r²SCAN's first supercell. The median of those falls was 0.4 eV (17% of the gap), and the largest 1.9 eV. Counting unstable charges too, 27 of 424 states fell by over 0.1 eV. This record's values include no such further random structures.", "At a charge of −2, the stage with random starts replaced the search's earlier state, for a gain of under 0.5 eV. That earlier state didn't go on to any larger supercell or hybrid, where it could be the lower. ", "To scale any error here, 0.1 eV is 5.7% of this crystal's gap in HSE06. The tests and other runs of ours that the methods' notes cite mostly used earlier builds of the programs."], "on r²SCAN+rVV10": ["Aligned by the mean electrostatic potential, HSE06's valence-band top lies 0.26 eV below r²SCAN+rVV10's, and its conduction-band bottom 0.07 eV above r²SCAN+rVV10's, whose gap is 1.42 eV with the supercell's settings. Unless it is said below, a deep level stays put while those edges move, so its depth changes by that edge's shift.", "With r²SCAN+rVV10, VASP also relaxed the states that are stable or nearly so in a larger supercell, of 128 atoms whose images lie 17.4 Å apart, and corrected them likewise. That changed their energies by +0.02 eV at +2, −0.03 eV at +1, −0.02 eV at 0, +0.03 eV at −1 and +0.01 eV at −2. In that cell they and the perfect crystal were last relaxed with four k-points in place of one, which by itself changed their energies by up to 0.08 eV. The results include those changes, while the structures and the relaxation that follows a capture are the first cell's. Any other charge takes the change of the nearest one that was repeated. Counting from the valence-band top, the first cell alone gave (+2/+1) at 0.25 eV; (+1/0) at 0.72 eV.", "No negative state was found to be stable in the gap (though the crossing (0/−1) lies only 0.19 eV inside the conduction band).", "At a charge of +2, it has 4 Sb at 2.92 to 2.94 Å, where Al had 4 Sb at 2.67 Å. At a charge of +1, with one unpaired electron and 83% of the atoms' spin on four Sb, it has 4 Sb at 2.94 Å, where Al had 4 Sb at 2.67 Å. At a charge of 0, it has 4 Sb at 2.95 Å, where Al had 4 Sb at 2.67 Å.", "At a charge of −2 it or the atoms near it can rearrange, but the best such structure that was found misses being stable by 0.28 eV where it comes nearest: it has 1 Al at 2.91 Å and 4 Sb at 2.95 to 3.41 Å, where Al had 4 Sb at 2.67 Å, and lies 1.2 Å off the site, and one Sb atom has moved 1.3 Å away from the defect's site.", "The atoms then move, by 3.4 amu^½ Å in mass-weighted distance, and give 0.14 eV to phonons. By the forces that set off that motion, the phonons' mean energy is 28 meV. Any error in HSE06's gap passes into these energies. In our tests of an earlier version of this method in GaN, emission peaks were 0.15 to 0.9 eV too low, or 4 to 26% of its gap. In r²SCAN+rVV10 a larger supercell with four k-points makes the relaxation energy 50% lower. If the defect's level is nearly degenerate, those four can hide a real Jahn–Teller distortion, and that cell's value may itself be too low. Neither cell's value is known to be right. This capture's own is the first cell's, so it and the distance, Huang–Rhys factor, barrier and emission that go with it can't be trusted. The zero-phonon line doesn't depend on it.", "The level (+2/+1) lies inside r²SCAN's own valence band, and would leave the gap if it moved with that edge to HSE06's.", "The chemical potentials rest on energies at 0 K in r²SCAN+rVV10, by our DFT code, of the elements, the host and any competing phases, each relaxed within its symmetry and searched for lower magnetic states in small cells. Those phases were picked from lists of known and predicted crystals by earlier calculations and learned potentials' estimates, so one may have been missed. Unmeasured cells that seem to be only the host with a little of the guest weren't counted.", "The formation energy depends only on the difference between the two chemical potentials, and other pairs may give the same.", "The potentials depend on a compound of which our lists have no measured structure. If it isn't really so stable, the defect would usually cost less."], "on HSE06": ["Our DFT code then relaxed the perfect cell and six of the defect's structures in HSE06, on the same lattice but without dispersion forces. The perfect cell's atoms hardly moved. The valence-band top is the perfect cell's highest level, moved by HSE06's step from its k-point to the true top, and the gap of 1.8 eV is HSE06's by our DFT code.", "At each structure's end our DFT code searched for a lower electronic state, with the net spin free. The atoms were held in that search, so it can miss a state that is lower only once they have moved. For the states that count it found none more than 0.03 eV lower.", "With r²SCAN+rVV10, VASP also relaxed the states that are stable or nearly so in a larger supercell, of 128 atoms whose images lie 17.4 Å apart, and corrected them likewise. That changed their energies by +0.02 eV at +2, −0.03 eV at +1, −0.02 eV at 0, +0.03 eV at −1 and +0.01 eV at −2. In that cell they and the perfect crystal were last relaxed with four k-points in place of one, which by itself changed their energies by up to 0.08 eV. HSE06 wasn't run in that cell, and its energies at those charges are given the same changes. Any other charge takes the change of the nearest one that was repeated.", "As the Fermi level rises through the gap, the defect's charge goes from +2 to +1, then 0. (+2/+1) lies 0.19 eV above the valence-band top and 1.57 eV below the conduction-band bottom. (+1/0) lies 0.67 eV above the valence-band top and 1.08 eV below the conduction-band bottom. No negative state was found to be stable in the gap (though the crossing (0/−1) lies only 0.17 eV inside the conduction band).", "Counting from the valence-band top, the study from r²SCAN+rVV10's energies, in the same gap, has (+2/+1) at 0.21 eV; (+1/0) at 0.73 eV.", "At a charge of +2, it has 4 Sb at 2.88 to 2.91 Å, where Al had 4 Sb at 2.67 Å. At a charge of +1, with one unpaired electron and 61% of the atoms' spin on four Sb, it has 4 Sb at 2.93 Å, where Al had 4 Sb at 2.67 Å. At a charge of 0, it has 4 Sb at 2.95 Å, where Al had 4 Sb at 2.67 Å.", "At a charge of −2 it can rearrange, but the best such structure that was found misses being stable by 0.17 eV where it comes nearest: it has 1 Al at 2.91 Å and 4 Sb at 2.92 to 3.41 Å, where Al had 4 Sb at 2.67 Å, and lies 1.2 Å off the site, and one Sb atom has moved 1.2 Å away from the defect's site.", "The defect's own relaxation in HSE06 gained 0.01 eV at +2, 0.01 eV at +1, 0.00 eV at 0, 0.01 eV at −1 and 0.01 eV at −2.", "At a charge of +1 the defect can capture an electron from the conduction-band bottom, which frees 1.08 eV. The atoms then move, by 3.3 amu^½ Å in mass-weighted distance, and give 0.13 eV to phonons. By the forces that set off that motion, the phonons' mean energy is 28 meV. Any error in HSE06's gap passes into these energies. This hybrid's light, as it's calculated here, wasn't checked against measurement. In r²SCAN+rVV10 a larger supercell with four k-points makes the relaxation energy 50% lower. If the defect's level is nearly degenerate, those four can hide a real Jahn–Teller distortion, and that cell's value may itself be too low. Neither cell's value is known to be right. This capture's own is the first cell's, so it and the distance, Huang–Rhys factor, barrier and emission that go with it can't be trusted. The zero-phonon line doesn't depend on it."], "on DD-RSH-CAM": ["Our DFT code then relaxed the perfect cell and six of the defect's structures in DD-RSH-CAM, on the same lattice but without dispersion forces. The perfect cell's atoms hardly moved. The valence-band top is the perfect cell's highest level, moved by DD-RSH-CAM's step from its k-point to the true top, and the gap of 1.8 eV is DD-RSH-CAM's by our DFT code. DD-RSH-CAM's share of exact exchange falls from 100% at short range to 10% at long range, which is the inverse of the crystal's electronic permittivity, and is half way between at 0.4 Å.", "At each structure's end our DFT code searched for a lower electronic state, with the net spin free. The atoms were held in that search, so it can miss a state that is lower only once they have moved. For the states that count it found none more than 0.03 eV lower.", "With r²SCAN+rVV10, VASP also relaxed the states that are stable or nearly so in a larger supercell, of 128 atoms whose images lie 17.4 Å apart, and corrected them likewise. That changed their energies by +0.02 eV at +2, −0.03 eV at +1, −0.02 eV at 0, +0.03 eV at −1 and +0.01 eV at −2. In that cell they and the perfect crystal were last relaxed with four k-points in place of one, which by itself changed their energies by up to 0.08 eV. DD-RSH-CAM wasn't run in that cell, and its energies at those charges are given the same changes. Any other charge takes the change of the nearest one that was repeated.", "No negative state was found to be stable in the gap (though the crossing (0/−2) lies only 0.04 eV inside the conduction band).", "Counting from the valence-band top, the study from r²SCAN+rVV10's energies, in HSE06's gap of 1.8 eV, has (+2/+1) at 0.21 eV; (+1/0) at 0.73 eV.", "At a charge of +2, it has 4 Sb at 2.89 to 2.91 Å, where Al had 4 Sb at 2.67 Å. At a charge of +1, with one unpaired electron and 67% of the atoms' spin on four Sb and one Bi, it has 4 Sb at 2.94 Å, where Al had 4 Sb at 2.67 Å. At a charge of 0, it has 4 Sb at 2.95 Å, where Al had 4 Sb at 2.67 Å.", "At a charge of −2 it can rearrange, but the best such structure that was found misses being stable by 0.08 eV where it comes nearest: it has 1 Al at 2.91 Å and 4 Sb at 2.92 to 3.38 Å, where Al had 4 Sb at 2.67 Å, and lies 1.2 Å off the site, and one Sb atom has moved 1.2 Å away from the defect's site.", "The defect's own relaxation in DD-RSH-CAM gained 0.01 eV at +2, 0.00 eV at +1, 0.00 eV at 0, 0.00 eV at −1 and 0.01 eV at −2.", "The atoms then move, by 3.7 amu^½ Å in mass-weighted distance, and give 0.14 eV to phonons. By the forces that set off that motion, the phonons' mean energy is 27 meV. Any error in DD-RSH-CAM's gap passes into these energies. This hybrid's light, as it's calculated here, wasn't checked against measurement. In r²SCAN+rVV10 a larger supercell with four k-points makes the relaxation energy 50% lower. If the defect's level is nearly degenerate, those four can hide a real Jahn–Teller distortion, and that cell's value may itself be too low. Neither cell's value is known to be right. This capture's own is the first cell's, so it and the distance, Huang–Rhys factor, barrier and emission that go with it can't be trusted. The zero-phonon line doesn't depend on it."]}, "run_times": ["HSE06 single point, with a search for lower states, in our DFT code, 2 runs (54 atoms): 69 to 125 s each on 8 vCPUs (AMD EPYC).", "HSE06 relaxation, with a search for lower states, in our DFT code, 8 runs (54 atoms): 87 to 736 s each on 8 vCPUs (AMD EPYC, Intel Xeon).", "HSE06 band edges of the host in our DFT code (2 atoms): 5 s on 16 vCPUs (AMD EPYC).", "DD-RSH-CAM single point, with a search for lower states, in our DFT code, 2 runs (54 atoms): 92 to 146 s each on 8 vCPUs (AMD EPYC).", "DD-RSH-CAM relaxation, with a search for lower states, in our DFT code, 8 runs (54 atoms): 109 to 1,461 s each on 8 vCPUs (AMD EPYC, Intel Xeon).", "DD-RSH-CAM band edges of the host in our DFT code (2 atoms): 6 s on 16 vCPUs (AMD EPYC).", "HSE06 single point of a reference in our DFT code, 2 runs (1 to 2 atoms): 11 to 16 s each on 8 vCPUs (AMD EPYC).", "r²SCAN+rVV10 single point, with a search for lower states, in our DFT code, 4 runs (54 atoms): 38 to 86 s each on 8 vCPUs (AMD EPYC, Intel Xeon).", "r²SCAN+rVV10 single point of a reference in our DFT code, 2 runs (1 to 2 atoms): 3 to 6 s each on 8 vCPUs (AMD EPYC, Intel Xeon).", "G₀W₀ of the host in our DFT code (2 atoms): 10 s on 16 vCPUs (Intel Xeon).", "G₀W₀ of a doped supercell in our DFT code, 2 runs (54 atoms): 226 to 242 s each on 16 vCPUs (Intel Xeon)."]}